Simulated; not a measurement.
{"formula": "KNO3", "space_group": "R3m", "property": "second-order optical susceptibility", "method": {"name": "r²SCAN perturbation theory to third order, for the electrons at low frequency with the ions held", "program": "The DFT code, with our own scripts for the figures over directions", "known_error": "In our tests on 17 crystals with gaps over 1.5 eV in r²SCAN, a main entry was typically 15% from the one measured with infrared light and at worst 3 times it, in NaNO₂, and small entries were far rougher."}, "notes": ["The response has local fields but no excitons, and keeps r²SCAN's own gap, which is about 3.6 eV on its k-mesh, though a mesh can miss the band edges.", "d is half of χ⁽²⁾, in Voigt's notation with x along a and z along c. Symmetry, and Kleinman's at low frequency, gives the entries that aren't listed, and all change sign in the inverted crystal.", "A powder's d is Kurtz and Perry's root mean square over orientations, which ignores phase matching. The largest d is a size, without its sign.", "Miller's ratio is the powder's d over the cube of the mean linear susceptibility.", "The remaining notes are on the crystal's structure and ground state.", "The gap in r²SCAN is typically 20 to 30% too narrow, by our tests."], "structure": {"cell": {"a": 5.446, "c": 8.827}, "sites": [["K", "3a", 0, 0, 0], ["N", "3a", 0, 0, 0.4362], ["O", "9b", 0.1329, 0.8671, 0.4348]], "relaxed_in": "r²SCAN", "starting_structure": "a measured one from the Crystallography Open Database"}, "values": {"powder_d_pm_per_V": 1.13, "largest_d_with_pump_and_harmonic_polarised_alike_pm_per_V": 1.63, "light_polarised_for_that_d": "at θ = 83° from z and φ = 30° from x", "d_pm_per_V": {"d22": 1.6, "d31": -0.19, "d33": -0.18}, "refractive_indices_for_light_polarised": {"across c": 1.537, "along c": 1.337}, "miller_ratio_pm_per_V": 0.703}, "measured": ["Measured on KNO3 (Pnma): refractive index 1.335 (at 589 nm, lower of two listed indices)."], "ground_state": {"method": "r²SCAN", "program": "dft", "energy_above_hull_meV_per_atom": 0, "magnetic_order": "none"}, "run_times": {"this_property": ["r²SCAN DFPT Raman tensors and χ⁽²⁾ with their ground state (5 atoms, 4×4×4 k-mesh, 5×5×5 k-mesh for the density and further k-points of its own for the field's response): 9 s on 16 vCPUs (AMD EPYC)."]}}